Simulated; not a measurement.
{"formula": "Cs3BiU2S9", "space_group": "P-3m1", "property": "refractive index and optical absorption", "method": {"name": "r²SCAN+rVV10 by independent particles, moved to HSE06's gap, without excitons, local fields, phonons or spin–orbit coupling", "program": "dft", "known_error": "In our test on PbTe, whose gap spin–orbit coupling nearly closes, this method falsely made it a solar cell of 28% efficiency."}, "notes": ["The onsets share the error of HSE06's gap. In our three tests on gaps that end in an empty f level, HSE06 without spin–orbit coupling lay 0 to 1.1 eV above the measured optical gap.", "The remaining notes are on the crystal's structure and ground state.", "The ground state's two gaps alone don't show whether spin–orbit coupling has inverted the bands.", "Without spin–orbit coupling, the gap in r²SCAN+rVV10 of a compound of Pb, Bi or Po can be far wider than the real one, as it is in PbTe and Bi₂Te₃.", "With spin–orbit coupling a gap in r²SCAN+rVV10 is usually too narrow, unless the bands are inverted, so it needn't be nearer the real one than the gap without."], "caution": "Some of these results are doubtful; see the notes after them.", "structure": {"cell": {"a": 7.39, "c": 9.107}, "sites": [["Cs", "1a", 0, 0, 0], ["Cs", "2d", "1/3", "2/3", 0.3374], ["Bi", "1b", 0, 0, 0.5], ["U", "2d", "1/3", "2/3", 0.8349], ["S", "3e", 0.5, 0, 0], ["S", "6i", 0.1732, 0.8268, 0.6807]], "relaxed_in": "r²SCAN+rVV10", "starting_structure": "a calculated one from the Alexandria database"}, "values": {"refractive_index_at_long_wavelengths": 3.1, "electronic_permittivity": 9.61, "refractive_index_at_589_nm": 2.91, "refractive_index_at_589_nm_by_polarisation": {"across c": 2.76, "along c": 3.19}, "birefringence_at_long_wavelengths": 0.121, "birefringence_at_589_nm": 0.432, "abbe_number": null, "onset_of_direct_absorption_at_1_per_μm_eV": 1.27, "onset_above_band_gap_eV": 0.02, "onset_of_direct_absorption_at_10_per_μm_eV": 1.36, "direct_absorption_at_589_nm_per_μm": 19, "efficiency_of_an_ideal_solar_cell_0.5_μm_thick_by_direct_absorption_percent": 32.5}, "ground_state": {"method": "r²SCAN+rVV10", "program": "dft", "energy_above_hull_meV_per_atom": 38, "magnetic_order": "none"}, "notes_on_the_results": {"notes": ["Spin–orbit coupling takes much of HSE06's gap, so this spectrum, which lacks it, may be far from the real one.", "Every transition is moved up by 0.51 eV, which makes the least direct gap 1.26 eV, as in HSE06. That is also its band gap.", "The transition across r²SCAN+rVV10's least direct gap, at A, is weak: its Kane energy 2|p|²/m is 0.32 eV, as a mean over polarisations (0.45 across c and 0.05 along c). Several states lie at each end, and the Kane energy is summed over those at one end. The first transition at that point whose mean Kane energy is 1 eV or more lies 2.46 eV higher.", "Some polarisation reaches 1 per μm at 1.27 eV, and at 1.37 eV all of them do, a spread of 0.10 eV. By axis, it is first reached at 1.27 eV across c and 1.37 eV along c.", "Up to 8 eV, the mean ε₂, smoothed by 0.1 eV, has peaks of 9.2 at 1.6 eV, 7.2 at 3.3 eV, 9.2 at 4.0 eV and 6.4 at 5.5 eV.", "Light of 589 nm lies above the direct gap, so the index there is the real part of a complex one, which we haven't tested and which can change fast with the wavelength. The mean index doesn't rise from 656 nm to 486, where it is 2.83 and 2.81, so it has no Abbe number.", "Sunlight (AM1.5G) offers 37.3 mA/cm² above the band gap of 1.26 eV, of which a film 500 nm thick on a mirror, with no reflection at its front, absorbs 36.8. With only the radiative loss of a perfect absorber with that gap, a film's efficiency would be 32.5%.", "With an empty 5f shell, the real absorption can begin far under HSE06's gap. UO₃'s begins about 1 eV under it (Wei et al., Chem. Sci. 16, 6744, 2025), and uranyl salts absorb from 2.5 eV (Skrodzki et al., Sci. Rep. 8, 11629, 2018), though our HSE06 gives UO₂F₂ a gap of 5.0 eV. If p, d or f levels of Bi and uranium form a band edge, spin–orbit coupling mixes them, which can brighten a weak or forbidden transition, though not one that parity forbids, and can shrink the spread between polarisations. r²SCAN+rVV10 misplaces the f levels of uranium, so the transitions from or to them are unreliable.", "Spin–orbit coupling, which is left out, narrows the least direct gap by 0.32 eV, and may move the onsets by as much. A solar cell's efficiency could be far from this one.", "Spin–orbit coupling may invert these bands, which would make this spectrum's edge false."]}, "run_times": {"this_property": ["HSE06 single point with band energies (15 atoms, 36 k-points, bands at 3 k-points): 4.6 min on 16 vCPUs (Intel Xeon).", "r²SCAN+rVV10 single point with independent-particle optics (15 atoms, 100 k-points, 163 bands, k·p interpolation between the k-points): 53 s on 4 vCPUs (AMD EPYC).", "r²SCAN+rVV10 single point with independent-particle optics (15 atoms, 100 k-points, 1 k-point for the optics, 48 empty bands): 30 s on 4 vCPUs (AMD EPYC).", "Together these used 79 vCPU-minutes."]}}